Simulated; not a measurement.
{"material": "amorphous Ge₂₇Se₇₃", "family": "infrared chalcogenide glasses", "design": {"base": "Se", "second": "Ge", "second_percent": 27, "third": null, "third_percent": 0, "fourth": null, "fourth_percent": 0}, "nominal_atomic_percent": {"Ge": 27.0, "Se": 73.0}, "method": "One cell of this glass, which learned potentials quenched from the melt and DFT then relaxed. One cell's values scatter about the glass's. The melts were cooled under a load, which was chosen to bring six trial glasses near their measured densities. So fast a quench leaves more disorder than a real glass has, and the composition may really crystallise or unmix. VASP then calculated the cells in r²SCAN+rVV10 at one k-point, without spin. A cell counts as relaxed if no force is over 0.15 eV/Å. A learned potential proposes how the ions follow a strain or a field, and directions in which it slides are pinned. That can leave one cell's modulus a fifth too high. The moduli are Voigt's averages, an upper bound. Neighbours are counted within 0.4 Å of the sum of their covalent radii but not across four-membered rings, and their means are over the atoms. The mean bond length averages each kind of bond's median. The formation energy is from the elements' crystals and molecules, whose runs had their own cutoff and k-meshes, with no correction. The electrons' responses are plain r²SCAN's. The spectrum is of independent electrons on a finer mesh, with the empty bands raised by HSE06's shift. Tauc's line is fitted where α is 100,000 to 400,000 per cm. The index is at 1550 nm, from that spectrum alone. The index leaves out the defects' absorption, below the Tauc gap or under 0.25 eV in r²SCAN. A nearly gapless cell's index can be a fifth from the others'.", "check_against_measurements": {"summary": "Against measurements on chalcogenide films and glasses, this method's mean error, and its root-mean-square error in a change, were: density 3% low and 4% (32 cases, and 1 with no value); Young's modulus 14% low and 20% (32 cases); index 7% high and 11% (18 cases); dielectric constant κ 4% high and 24% (8 cases, and 2 with no value); Tauc gap 22% low and 29% (27 cases). Over amorphous materials of all sorts, they were 1% high and 2% for 50 bond lengths, and 1% high and 13% for 53 coordination numbers. Between like materials the Tauc gap did no better than predicting no change. There were too few cases to judge dielectric constant κ. No formation energy or thermal conductivity was compared.", "properties": {"density": {"bar": "met", "least_change_taken_as_resolved": "10%"}, "Young's modulus": {"bar": "missed, with an error in a change of 20%, against a bar of 13% and 44% for predicting no change", "least_change_taken_as_resolved": "22%"}, "refractive index": {"bar": "missed, with an error in a change of 11%, against a bar of 3.5% and 22% for predicting no change", "least_change_taken_as_resolved": "13%"}, "mean bond length": {"bar": "missed, with an error in a change of 2.7% among films, against a bar of 2% and 22% for predicting no change", "least_change_taken_as_resolved": "4%"}, "mean coordination number": {"bar": "missed, with an error in a change of 13% (15% among films), against a bar of 10% and 69% for predicting no change", "least_change_taken_as_resolved": "17%"}}, "failed": {"Tauc gap, between like materials": "an error in a change of 29%, against a bar of 9% and 24% for predicting no change"}}, "atoms_in_the_cell": {"Ge": 27, "Se": 73}, "density_g_per_cm3": 4.221, "youngs_modulus_gpa": 16.4, "mean_coordination": 2.56, "mean_bond_length_angstrom": 2.38, "formation_energy_ev_per_atom": -0.158, "static_dielectric_constant": 9.401, "refractive_index": 2.495, "tauc_gap_ev": 1.711, "bulk_modulus_gpa": 12.57, "shear_modulus_gpa": 6.393, "electronic_dielectric_constant": 6.371, "hse06_gap_between_levels_at_gamma_ev": 1.192, "failures": [], "structure_from_the_learned_potential": {"cubic_cell_side_angstrom": 14.516, "positions_angstrom": {"Ge": [[11.289, 7.772, 6.016], [1.893, 7.272, 9.682], [7.818, 14.437, 6.905], [0.711, 2.797, 1.217], [3.79, 8.208, 0.618], [10.47, 1.822, 5.796], [12.242, 11.451, 0.076], [2.628, 14.103, 10.628], [10.842, 8.785, 12.694], [9.363, 2.529, 9.028], [11.069, 4.68, 4.471], [1.66, 13.747, 1.891], [8.604, 5.474, 7.26], [13.834, 5.323, 14.497], [3.005, 5.426, 6.69], [4.773, 14.246, 2.286], [6.414, 4.343, 14.232], [5.991, 10.986, 0.807], [13.96, 13.255, 11.968], [7.141, 2.608, 11.891], [8.85, 11.022, 7.65], [3.698, 9.713, 7.854], [1.536, 2.576, 8.396], [5.691, 11.84, 6.15], [0.947, 10.897, 9.753], [2.843, 3.112, 4.079], [8.492, 9.905, 11.088]], "Se": [[11.974, 2.498, 4.104], [10.197, 13.588, 1.383], [4.12, 4.968, 14.109], [12.083, 0.072, 12.606], [5.274, 7.888, 2.461], [7.386, 2.091, 7.776], [8.908, 7.423, 5.957], [10.642, 5.879, 2.472], [2.713, 11.754, 11.1], [0.612, 11.533, 2.036], [7.479, 4.927, 12.171], [14.286, 0.64, 1.562], [1.254, 1.606, 5.112], [13.63, 12.424, 9.779], [5.682, 14.18, 5.958], [11.22, 9.39, 0.454], [4.902, 14.51, 11.171], [2.993, 2.806, 1.748], [0.347, 8.793, 10.707], [2.052, 5.284, 11.007], [0.42, 10.871, 4.366], [9.402, 14.384, 5.108], [6.455, 5.58, 8.217], [7.22, 12.196, 13.677], [5.142, 11.478, 8.418], [1.071, 0.434, 12.235], [9.779, 4.903, 9.223], [10.556, 13.038, 13.607], [1.994, 0.2, 8.426], [4.047, 8.231, 9.671], [1.241, 6.802, 7.462], [6.668, 11.341, 11.57], [7.084, 8.963, 1.417], [11.213, 11.072, 7.208], [8.368, 13.085, 8.762], [8.984, 3.811, 5.446], [2.248, 5.364, 4.454], [0.477, 3.504, 13.495], [6.476, 12.612, 2.491], [3.647, 3.466, 7.814], [8.588, 8.089, 12.602], [5.973, 1.802, 2.713], [3.922, 11.072, 4.8], [4.319, 8.904, 5.701], [13.991, 8.804, 3.945], [12.339, 12.589, 2.124], [13.902, 4.516, 2.222], [12.321, 7.071, 11.938], [9.138, 1.533, 11.153], [1.525, 10.67, 7.499], [0.274, 7.501, 14.243], [4.474, 7.09, 13.145], [0.417, 3.885, 10.074], [9.403, 4.091, 1.565], [12.456, 5.708, 6.066], [5.234, 6.239, 6.302], [8.149, 9.115, 8.899], [14.265, 11.346, 13.384], [0.033, 2.935, 6.603], [3.75, 10.549, 0.194], [11.315, 1.662, 7.995], [10.775, 10.677, 11.249], [3.44, 13.986, 0.301], [7.293, 5.175, 1.748], [6.812, 1.98, 14.151], [11.627, 5.469, 13.531], [11.621, 8.917, 3.966], [5.099, 2.631, 4.716], [5.102, 2.324, 10.728], [1.767, 7.389, 1.556], [7.829, 10.965, 5.511], [11.983, 8.993, 7.923], [2.974, 14.029, 3.87]]}}, "structure_relaxed_by_dft": {"cubic_cell_side_angstrom": 14.485, "positions_angstrom": {"Ge": [[11.312, 7.765, 5.99], [2.013, 7.226, 9.69], [7.775, 14.384, 6.917], [0.598, 2.716, 1.201], [3.873, 8.221, 0.567], [10.412, 1.78, 5.827], [12.031, 11.927, 0.187], [2.674, 14.04, 10.537], [10.862, 8.992, 12.731], [9.261, 2.455, 9.067], [11.018, 4.658, 4.499], [1.632, 13.62, 1.815], [8.615, 5.431, 7.29], [13.788, 5.376, 0.048], [3.043, 5.38, 6.657], [4.744, 14.2, 2.248], [6.311, 4.295, 14.308], [6.139, 10.997, 0.767], [13.825, 13.414, 11.807], [7.045, 2.592, 11.925], [8.804, 10.984, 7.588], [3.727, 9.62, 7.742], [1.569, 2.515, 8.339], [5.684, 11.797, 6.051], [1.05, 10.838, 9.709], [2.75, 3.098, 4.033], [8.498, 9.895, 11.029]], "Se": [[11.919, 2.475, 4.138], [9.91, 13.025, 2.1], [4.02, 4.968, 14.229], [11.891, 0.137, 11.91], [5.356, 7.867, 2.403], [7.291, 2.059, 7.801], [8.932, 7.351, 5.94], [10.595, 5.843, 2.488], [2.84, 11.7, 10.994], [0.715, 11.382, 1.857], [7.336, 4.917, 12.229], [14.187, 0.528, 1.545], [1.111, 1.624, 5.01], [13.696, 12.296, 9.691], [5.632, 14.142, 5.951], [11.137, 9.708, 0.463], [4.996, 14.461, 10.883], [2.907, 2.764, 1.7], [0.52, 8.753, 10.76], [2.152, 5.208, 10.996], [0.621, 10.678, 4.201], [9.306, 14.355, 5.068], [6.46, 5.551, 8.22], [7.449, 12.101, 13.607], [5.121, 11.429, 8.314], [1.174, 0.465, 12.105], [9.686, 4.826, 9.306], [10.696, 13.831, 14.2], [2.017, 0.15, 8.321], [4.168, 8.191, 9.596], [1.299, 6.751, 7.484], [6.637, 11.258, 11.582], [7.198, 8.977, 1.455], [11.161, 11.057, 7.105], [8.306, 13.004, 8.767], [8.916, 3.769, 5.463], [2.229, 5.374, 4.435], [0.323, 3.493, 13.475], [6.533, 12.663, 2.453], [3.684, 3.383, 7.722], [8.69, 8.037, 12.476], [5.896, 1.81, 2.715], [3.954, 10.989, 4.662], [4.378, 8.827, 5.584], [13.968, 8.708, 3.821], [12.168, 12.36, 2.519], [13.858, 4.482, 2.271], [12.382, 7.24, 12.019], [8.994, 1.449, 11.19], [1.526, 10.505, 7.435], [0.3, 7.552, 14.248], [4.437, 7.001, 13.086], [0.514, 3.837, 10.051], [9.366, 4.029, 1.614], [12.452, 5.686, 6.07], [5.276, 6.176, 6.261], [8.156, 9.076, 8.832], [14.051, 11.651, 13.405], [0.015, 2.95, 6.6], [3.908, 10.551, 0.095], [11.212, 1.551, 8.059], [10.667, 10.851, 11.255], [3.427, 13.98, 0.247], [7.268, 5.143, 1.817], [6.703, 1.928, 14.184], [11.588, 5.669, 13.59], [11.585, 8.888, 3.919], [4.976, 2.564, 4.729], [5.0, 2.347, 10.759], [1.828, 7.499, 1.577], [7.84, 10.972, 5.422], [11.968, 9.026, 7.894], [2.934, 13.952, 3.808]]}}, "run_times": ["melt and quench on a learned NEP in LAMMPS, and an anneal on PET-MAD-S 1.6, 6 runs (100 atoms): 756 to 810 s each on 4 vCPUs (AMD EPYC, Intel Xeon).", "r²SCAN+rVV10 relaxation in VASP, 6 runs (100 atoms): 324 to 1,187 s each on 16 vCPUs (AMD EPYC, Intel Xeon).", "r²SCAN response to a field in VASP, 4 runs (100 atoms): 1,143 to 2,182 s each on 16 vCPUs (AMD EPYC, Intel Xeon).", "r²SCAN+rVV10 force constants in VASP, 4 runs (100 atoms): 451 to 739 s each on 16 vCPUs (AMD EPYC, Intel Xeon).", "r²SCAN+rVV10 elastic constants in VASP, 6 runs (100 atoms): 774 to 1,617 s each on 16 vCPUs (AMD EPYC, Intel Xeon).", "HSE06 levels in VASP, 4 runs (100 atoms): 149 to 304 s each on 16 vCPUs (AMD EPYC, Intel Xeon).", "r²SCAN optical spectrum in VASP, 4 runs (100 atoms): 479 to 614 s each on 16 vCPUs (AMD EPYC, Intel Xeon)."]}